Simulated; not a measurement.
{"formula": "NiAuF", "space_group": "Pmn2_1", "property": "phonon spectrum", "method": {"name": "harmonic phonons by finite displacements in r²SCAN", "program": "The DFT code for the forces and phonopy 4.13 for the interpolation, with our own scripts for the force constants and sums", "known_error": "In our tests on crystals that r²SCAN makes magnetic metals, the highest optical frequency at Γ, without any longitudinal shift, was typically 4% from the measured one and at worst 19% (12 crystals), but it gave a stable ferromagnet (hcp Co) a large imaginary mode in two programs."}, "notes": ["The force constants are from frozen waves at 9 distinct wavevectors, on a superlattice that is at least 10 Å across.", "The electrons are smeared by 0.15 eV, which weakens any anomaly that comes from the Fermi surface.", "The sums over the modes are given whether or not the crystal survives to each temperature, and leave out anharmonicity, thermal expansion, the electrons' part and the spins' part.", "The k-points can move a metal's low modes far: in our tests a denser mesh raised one by half in one metal, and made a large imaginary one real in another.", "The spectrum is that of this magnetic state, and weak moments that the real metal lacks could hide an instability.", "An instability that the Fermi surface causes between the calculated wavevectors could be missed, as could a weak one to a uniform strain.", "The Debye temperature is that of a Debye spectrum with the same mean frequency, and can lie far from the usual one, which rests on the sound waves.", "The dispersion's lines are in the reciprocal axes of the conventional cell, and run from Γ up to the wave that doubles the primitive cell. A point with * is interpolated, which is least sure for the lowest branches, and can make a real mode imaginary.", "Wavevectors q are in the reciprocal axes of the conventional cell.", "The values leave out spin–orbit coupling.", "The remaining notes are on the crystal's structure and ground state.", "Without a U, r²SCAN can turn an insulating oxide or halide with moments into a metal.", "r²SCAN can give a metal moments that are too large, or that the real one lacks, and can choose the wrong order."], "values": {"has_imaginary_modes": false, "highest_frequency_cm-1": 447, "optical_frequencies_at_gamma_cm-1": [57, 70, 100, 115, 116, 136, 149, 159, 214, 244, 263, 303, 315, 399, 444], "frequencies_at_zone_boundary_cm-1": {"q = (0, 1/2, 0)": [35, 38, 46, 62, 84, 87, 107, 130, 136, 139, 141, 210, 244, 266, 304, 315, 405, 447], "q = (0, 1/2, 1/2)": [45, 45, 49, 49, 85, 85, 120, 120, 136, 136, 183, 183, 251, 251, 309, 309, 421, 421], "q = (0, 0, 1/2)": [48, 48, 60, 60, 99, 99, 120, 120, 125, 125, 184, 184, 247, 247, 309, 309, 425, 425], "q = (1/2, 0, 1/2)": [60, 60, 73, 73, 130, 130, 140, 140, 162, 162, 205, 205, 228, 228, 352, 352, 411, 411], "q = (1/2, 1/2, 1/2)": [65, 65, 84, 84, 118, 118, 137, 137, 166, 166, 201, 201, 233, 233, 354, 354, 412, 412], "q = (1/2, 0, 0)": [66, 66, 94, 94, 128, 128, 129, 129, 174, 174, 194, 194, 233, 233, 355, 355, 412, 412], "q = (1/2, 1/2, 0)": [67, 67, 79, 79, 128, 128, 140, 140, 174, 174, 194, 194, 236, 236, 355, 355, 412, 412]}, "dispersion_cm-1": {"(ζ, 0, 0)": {"ζ = 0": [0, 0, 0, 57, 70, 100, 115, 116, 136, 149, 159, 214, 244, 263, 303, 315, 399, 444], "ζ = 1/8*": [23, 24, 44, 68, 80, 107, 114, 129, 133, 150, 173, 208, 240, 260, 315, 326, 397, 437], "ζ = 1/4*": [47, 49, 63, 96, 97, 111, 118, 132, 152, 159, 194, 199, 231, 253, 335, 345, 397, 425], "ζ = 3/8*": [62, 62, 82, 103, 114, 116, 131, 133, 157, 182, 191, 200, 226, 243, 348, 356, 405, 417], "ζ = 1/2": [66, 66, 94, 94, 128, 128, 129, 129, 174, 174, 194, 194, 233, 233, 355, 355, 412, 412]}, "(0, ζ, 0)": {"ζ = 0": [0, 0, 0, 57, 70, 100, 115, 116, 136, 149, 159, 214, 244, 263, 303, 315, 399, 444], "ζ = 1/8*": [10, 14, 22, 59, 67, 101, 110, 120, 136, 147, 157, 213, 244, 264, 303, 315, 400, 444], "ζ = 1/4*": [21, 26, 42, 61, 65, 104, 104, 124, 136, 143, 152, 212, 244, 265, 303, 315, 402, 445], "ζ = 3/8*": [31, 33, 52, 56, 75, 96, 106, 128, 136, 140, 145, 211, 244, 266, 304, 315, 404, 447], "ζ = 1/2": [35, 38, 46, 62, 84, 87, 107, 130, 136, 139, 141, 210, 244, 266, 304, 315, 405, 447]}, "(0, 0, ζ)": {"ζ = 0": [0, 0, 0, 57, 70, 100, 115, 116, 136, 149, 159, 214, 244, 263, 303, 315, 399, 444], "ζ = 1/8*": [12, 22, 23, 63, 68, 102, 113, 119, 134, 149, 156, 214, 243, 262, 304, 314, 402, 443], "ζ = 1/4*": [24, 40, 41, 64, 79, 107, 107, 121, 131, 149, 154, 210, 241, 258, 305, 313, 408, 439], "ζ = 3/8*": [36, 53, 56, 57, 95, 101, 113, 119, 126, 138, 167, 200, 242, 253, 307, 311, 416, 433], "ζ = 1/2": [48, 48, 60, 60, 99, 99, 120, 120, 125, 125, 184, 184, 247, 247, 309, 309, 425, 425]}}, "density_of_states": {"bin_width_cm-1": 25, "percent_of_modes": [0, 4, 12, 9, 11, 11, 8, 8, 3, 9, 2, 0, 3, 5, 3, 1, 8, 2]}, "mean_frequency_cm-1": 188, "mean_frequency_by_element_cm-1": {"Ni": 189, "Au": 91, "F": 285}, "debye_temperature_of_the_mean_frequency_K": 361, "widest_gap_cm-1": 40, "branch_groups": [{"branches": 12, "range_cm-1": [0, 214], "kinetic_energy_percent": {"Au": 50, "Ni": 32, "F": 18}}, {"branches": 2, "range_cm-1": [225, 266], "kinetic_energy_percent": {"Ni": 78, "F": 20}}, {"branches": 2, "range_cm-1": [303, 356], "kinetic_energy_percent": {"F": 83, "Ni": 17}}, {"branches": 2, "range_cm-1": [396, 447], "kinetic_energy_percent": {"F": 87, "Ni": 13}}], "zero_point_energy_meV_per_atom": 35.0, "vibrational_free_energy_meV_per_atom": {"50 K": 34, "100 K": 30, "200 K": 10, "298 K": -20, "600 K": -154, "1000 K": -390}, "vibrational_entropy_J_per_K_mol_atoms": {"50 K": 4.5, "100 K": 12.3, "200 K": 24.9, "298 K": 33.6, "600 K": 50.2, "1000 K": 62.8}, "isochoric_heat_capacity_J_per_K_mol_atoms": {"50 K": 7.8, "100 K": 14.9, "200 K": 20.8, "298 K": 22.8, "600 K": 24.4, "1000 K": 24.7}, "isochoric_specific_heat_at_298_K_J_per_g_K": 0.25, "mean_on_site_force_constant_N_per_m": {"Ni": 148, "Au": 115, "F": 105}, "rms_displacement_along_one_axis_at_298_K_Å": {"Ni": 0.093, "Au": 0.093, "F": 0.11}, "rms_displacement_along_one_axis_at_0_K_Å": {"Ni": 0.044, "Au": 0.034, "F": 0.063}, "rms_displacement_by_axis_at_298_K_Å": {"Ni": {"a": 0.098, "b": 0.083, "c": 0.097}, "Au": {"a": 0.087, "b": 0.099, "c": 0.093}, "F": {"a": 0.099, "b": 0.117, "c": 0.113}}}, "structure": {"cell": {"a": 2.846, "b": 6.611, "c": 4.603}, "sites": [["Ni", "2a", 0, 0.1862, 0], ["Au", "2a", 0, 0.5701, 0.1838], ["F", "2a", 0, 0.9452, 0.7409]], "relaxed_in": "r²SCAN", "starting_structure": "a calculated one from the Alexandria database"}, "ground_state": {"method": "r²SCAN", "program": "dft", "energy_above_hull_meV_per_atom": 266, "magnetic_order": "antiferromagnetic"}, "notes_on_the_results": {"notes": ["The zone's boundary is listed only where a wave doubles the cell. The softest mode there has 97% of its kinetic energy on Au, and moves the atoms mostly along c. Au moves furthest.", "The forces are those of its calculated antiferromagnetic order at 0 K."]}, "run_times": {"this_property": ["r²SCAN single point, 72 runs (spin-polarised): from 23 s (6 atoms, 1,008 k-points) to 4.7 min (24 atoms, 252 k-points) on 16 vCPUs, summing to 2.2 h.", "phonopy, phonon spectrum and thermal properties from given force constants (6 atoms): 2 s on 4 vCPUs (AMD EPYC).", "phonopy, phonon density of states from given force constants (6 atoms): 2 s on 4 vCPUs (AMD EPYC).", "phonopy, phonon dispersion from given force constants (6 atoms): 2 s on 4 vCPUs (AMD EPYC).", "Together these used 35 vCPU-hours."]}}